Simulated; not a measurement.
{"series": "on hydroxylated α-Al₂O₃(0001), with 15.3 bridging OH per nm²: PdL₂ binds at O–H and loses L as HL", "what_changes": "the ligand L", "about": "These values are gathered from the members' own records, and the series may have further members that aren't given here. A pair of members is compared in the methods that have both. The methods disagree on it if two put it in opposite orders, each by more than any stated margin, and it's otherwise too close to tell if one is within that margin. Signs are counted likewise. A percentage is null where the mean size is within the margin. Agreement between methods doesn't show that they're right.", "quantities": [{"quantity": "the barrier from the lowest earlier minimum on the surface to the saddle, in eV"}, {"quantity": "the largest rise on the whole way from the reactants to the products, any desorption included, in eV", "methods_and_checks": ["Plane-wave PAW DFT on slabs in VASP 6.6.1, with no zero-point terms. A learned potential proposed the structures, r²SCAN+rVV10 converged them, and any other method is a single point on those. This sort of step missed our check against measurements. Against 4 measured apparent activation energies, of silanes with silica's OH and of water with Al–CH₃, with zero-point terms added, r²SCAN+rVV10 was off by 0.27 eV on average (31% of their mean size), and too low in 2. On the same structures the error was 0.26 eV (30%) in HSE06-D3(BJ), 0.28 eV (33%) in rev-vdW-DF2, 0.48 eV (56%) in RPBE. Of 5 differences over 0.3 eV between those cases, r²SCAN+rVV10 had the right sign in 3, and was off by 0.45 eV (55%) on average. One reference was measured in supercritical CO₂, and one is our slope through two measured rates. No barrier of a metal precursor, or on a nitride, was checked. As a rough test of energies, one molecule's ligand exchanges in r²SCAN+rVV10 released this share of a whole cycle's measured heat, which includes the film's condensation: 72% for Al₂O₃. These checks, and any counts of repeated searches, are from calculations in our DFT code, another code. On our DFT code's structures for 81 cases, VASP's barriers and energies differed from that code's by a mean 0.016 eV in r²SCAN+rVV10 (1.4% of their mean size), by 0.009 eV or less in HSE06-D3(BJ) and RPBE (under 1%), and by 0.031 eV in rev-vdW-DF2 (3%). In the 38 quickest of 64 cases that were repeated whole, r²SCAN+rVV10's values differed by a median 0.013 eV (1%). But three of those searches ended with another path or site, and had values up to fourfold, or 1.5 eV, apart. RPBE has no dispersion term, so can put a state that dispersion binds, as it does a large adsorbed molecule, far too high. The methods' agreement is therefore also counted without it."], "members": [{"member": "acac", "note": "Its own record lists a doubt.", "r²SCAN+rVV10": 2.03, "HSE06-D3(BJ)": 2.02, "rev-vdW-DF2": 1.85, "RPBE": 2.23}, {"member": "hfac", "note": "Its own record lists a doubt. Its largest rise ends at a product far above its lowest.", "r²SCAN+rVV10": 3.46, "HSE06-D3(BJ)": 3.03, "rev-vdW-DF2": 3.08, "RPBE": 2.76}], "agreement": {"margin": 0.03, "all methods but RPBE": {"on_each_member's_sign": {"agree": 2, "disagree": 0}, "on_each_pair's_order": {"agree": 1, "disagree": 0}}, "all methods": {"on_each_member's_sign": {"agree": 2, "disagree": 0}, "on_each_pair's_order": {"agree": 1, "disagree": 0}}, "HSE06-D3(BJ) against r²SCAN+rVV10": {"on_each_member's_sign": {"agree": 2, "disagree": 0}, "on_each_pair's_order": {"agree": 1, "disagree": 0}, "mean_difference": -0.22, "mean_absolute_difference_as_percent_of_the_mean_size": 8.0, "mean_absolute_difference_in_changes_between_members_as_percent_of_their_mean_size": 29.4}, "rev-vdW-DF2 against r²SCAN+rVV10": {"on_each_member's_sign": {"agree": 2, "disagree": 0}, "on_each_pair's_order": {"agree": 1, "disagree": 0}, "mean_difference": -0.28, "mean_absolute_difference_as_percent_of_the_mean_size": 10.2, "mean_absolute_difference_in_changes_between_members_as_percent_of_their_mean_size": 14.0}, "RPBE against r²SCAN+rVV10": {"on_each_member's_sign": {"agree": 2, "disagree": 0}, "on_each_pair's_order": {"agree": 1, "disagree": 0}, "mean_difference": -0.25, "mean_absolute_difference_as_percent_of_the_mean_size": 16.4, "mean_absolute_difference_in_changes_between_members_as_percent_of_their_mean_size": 62.9}}}, {"quantity": "the saddle's energy from the gas, in eV"}, {"quantity": "the adsorption energy, in eV", "methods_and_checks": ["Plane-wave PAW DFT on slabs in VASP 6.6.1, with no zero-point terms. A learned potential proposed the structures, r²SCAN+rVV10 converged them, and any other method is a single point on those. This sort of step missed our check against measurements. Against 4 measured apparent activation energies, of silanes with silica's OH and of water with Al–CH₃, with zero-point terms added, r²SCAN+rVV10 was off by 0.27 eV on average (31% of their mean size), and too low in 2. On the same structures the error was 0.26 eV (30%) in HSE06-D3(BJ), 0.28 eV (33%) in rev-vdW-DF2, 0.48 eV (56%) in RPBE. Of 5 differences over 0.3 eV between those cases, r²SCAN+rVV10 had the right sign in 3, and was off by 0.45 eV (55%) on average. One reference was measured in supercritical CO₂, and one is our slope through two measured rates. No barrier of a metal precursor, or on a nitride, was checked. As a rough test of energies, one molecule's ligand exchanges in r²SCAN+rVV10 released this share of a whole cycle's measured heat, which includes the film's condensation: 72% for Al₂O₃. These checks, and any counts of repeated searches, are from calculations in our DFT code, another code. On our DFT code's structures for 81 cases, VASP's barriers and energies differed from that code's by a mean 0.016 eV in r²SCAN+rVV10 (1.4% of their mean size), by 0.009 eV or less in HSE06-D3(BJ) and RPBE (under 1%), and by 0.031 eV in rev-vdW-DF2 (3%). In the 38 quickest of 64 cases that were repeated whole, r²SCAN+rVV10's values differed by a median 0.013 eV (1%). But three of those searches ended with another path or site, and had values up to fourfold, or 1.5 eV, apart. RPBE has no dispersion term, so can put a state that dispersion binds, as it does a large adsorbed molecule, far too high. The methods' agreement is therefore also counted without it."], "members": [{"member": "acac", "note": "Its own record lists a doubt.", "r²SCAN+rVV10": -1.65, "HSE06-D3(BJ)": -1.83, "rev-vdW-DF2": -1.48, "RPBE": 0.54}, {"member": "hfac", "note": "Its own record lists a doubt. Its largest rise ends at a product far above its lowest.", "r²SCAN+rVV10": -1.78, "HSE06-D3(BJ)": -1.59, "rev-vdW-DF2": -1.41, "RPBE": 0.97}], "agreement": {"margin": 0.03, "all methods but RPBE": {"on_each_member's_sign": {"agree": 2, "disagree": 0}, "on_each_pair's_order": {"agree": 0, "disagree": 1}}, "all methods": {"on_each_member's_sign": {"agree": 0, "disagree": 2}, "on_each_pair's_order": {"agree": 0, "disagree": 1}}, "HSE06-D3(BJ) against r²SCAN+rVV10": {"on_each_member's_sign": {"agree": 2, "disagree": 0}, "on_each_pair's_order": {"agree": 0, "disagree": 1}, "mean_difference": 0.005, "mean_absolute_difference_as_percent_of_the_mean_size": 10.8, "mean_absolute_difference_in_changes_between_members_as_percent_of_their_mean_size": 284.6}, "rev-vdW-DF2 against r²SCAN+rVV10": {"on_each_member's_sign": {"agree": 2, "disagree": 0}, "on_each_pair's_order": {"agree": 0, "disagree": 1}, "mean_difference": 0.27, "mean_absolute_difference_as_percent_of_the_mean_size": 15.7, "mean_absolute_difference_in_changes_between_members_as_percent_of_their_mean_size": 153.8}, "RPBE against r²SCAN+rVV10": {"on_each_member's_sign": {"agree": 0, "disagree": 2}, "on_each_pair's_order": {"agree": 0, "disagree": 1}, "mean_difference": 2.47, "mean_absolute_difference_as_percent_of_the_mean_size": 144.0, "mean_absolute_difference_in_changes_between_members_as_percent_of_their_mean_size": 430.8}}}, {"quantity": "the reaction energy, in eV", "methods_and_checks": ["Plane-wave PAW DFT on slabs in VASP 6.6.1, with no zero-point terms. A learned potential proposed the structures, r²SCAN+rVV10 converged them, and any other method is a single point on those. This sort of step missed our check against measurements. Against 4 measured apparent activation energies, of silanes with silica's OH and of water with Al–CH₃, with zero-point terms added, r²SCAN+rVV10 was off by 0.27 eV on average (31% of their mean size), and too low in 2. On the same structures the error was 0.26 eV (30%) in HSE06-D3(BJ), 0.28 eV (33%) in rev-vdW-DF2, 0.48 eV (56%) in RPBE. Of 5 differences over 0.3 eV between those cases, r²SCAN+rVV10 had the right sign in 3, and was off by 0.45 eV (55%) on average. One reference was measured in supercritical CO₂, and one is our slope through two measured rates. No barrier of a metal precursor, or on a nitride, was checked. As a rough test of energies, one molecule's ligand exchanges in r²SCAN+rVV10 released this share of a whole cycle's measured heat, which includes the film's condensation: 72% for Al₂O₃. These checks, and any counts of repeated searches, are from calculations in our DFT code, another code. On our DFT code's structures for 81 cases, VASP's barriers and energies differed from that code's by a mean 0.016 eV in r²SCAN+rVV10 (1.4% of their mean size), by 0.009 eV or less in HSE06-D3(BJ) and RPBE (under 1%), and by 0.031 eV in rev-vdW-DF2 (3%). In the 38 quickest of 64 cases that were repeated whole, r²SCAN+rVV10's values differed by a median 0.013 eV (1%). But three of those searches ended with another path or site, and had values up to fourfold, or 1.5 eV, apart. RPBE has no dispersion term, so can put a state that dispersion binds, as it does a large adsorbed molecule, far too high. The methods' agreement is therefore also counted without it."], "members": [{"member": "acac", "note": "Its own record lists a doubt.", "r²SCAN+rVV10": 0.38, "HSE06-D3(BJ)": 0.19, "rev-vdW-DF2": 0.38, "RPBE": 0.84}, {"member": "hfac", "note": "Its own record lists a doubt. Its largest rise ends at a product far above its lowest.", "r²SCAN+rVV10": 0.28, "HSE06-D3(BJ)": 0.12, "rev-vdW-DF2": 0.28, "RPBE": 0.76}], "agreement": {"margin": 0.03, "all methods but RPBE": {"on_each_member's_sign": {"agree": 2, "disagree": 0}, "on_each_pair's_order": {"agree": 1, "disagree": 0}}, "all methods": {"on_each_member's_sign": {"agree": 2, "disagree": 0}, "on_each_pair's_order": {"agree": 1, "disagree": 0}}, "HSE06-D3(BJ) against r²SCAN+rVV10": {"on_each_member's_sign": {"agree": 2, "disagree": 0}, "on_each_pair's_order": {"agree": 1, "disagree": 0}, "mean_difference": -0.175, "mean_absolute_difference_as_percent_of_the_mean_size": 53.0, "mean_absolute_difference_in_changes_between_members_as_percent_of_their_mean_size": 30.0}, "rev-vdW-DF2 against r²SCAN+rVV10": {"on_each_member's_sign": {"agree": 2, "disagree": 0}, "on_each_pair's_order": {"agree": 1, "disagree": 0}, "mean_difference": 0.0, "mean_absolute_difference_as_percent_of_the_mean_size": 0.0, "mean_absolute_difference_in_changes_between_members_as_percent_of_their_mean_size": 0.0}, "RPBE against r²SCAN+rVV10": {"on_each_member's_sign": {"agree": 2, "disagree": 0}, "on_each_pair's_order": {"agree": 1, "disagree": 0}, "mean_difference": 0.47, "mean_absolute_difference_as_percent_of_the_mean_size": 142.4, "mean_absolute_difference_in_changes_between_members_as_percent_of_their_mean_size": 20.0}}}]}